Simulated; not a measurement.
{"formula": "FeNi", "space_group": "Pmmn", "property": "optical response and colour of a metal", "method": {"name": "r²SCAN", "program": "dft", "known_error": "In our tests on 21 metals, its reflectance near 633 nm missed the measured one by 4 percentage points in the median, but by 19 to 28 in copper, TiN and AuAl₂, and in an earlier test by 38 in VN."}, "notes": ["The spectrum is that of independent particles, without local fields or spin–orbit coupling. The free electrons' damping isn't calculated, but taken as 0.1 eV. The transitions between bands are smeared by 0.1 eV, and their lifetimes, which would smooth peaks and dips, are left out.", "A reflectance is a flat surface's at normal incidence, and the colour is that of its mirror reflection in daylight. They and ε are means over polarisations. The film is free-standing and has that mean ε, and the sunlight is AM1.5G. The sphere is far smaller than the wavelength, and a value for a range is a mean over photon energy.", "These are the figures of the magnetic order that is given, and can change much with that order. The plasma energy and colour can be far off if the moments are false.", "The lowest plasmon is taken as the first energy at which ε₁ rises through zero with an ε₂ under 2, or under 5 if that zero is sharp. The strongest peak of energy loss can lie far higher. Over 8 eV ε₁ often grazes zero, so the plasmon can be many eV wide, and another zero could have counted. Its energy hasn't been tested against measurement.", "The remaining notes are on the crystal's structure and ground state.", "r²SCAN puts the magnetic metals Cr, Fe and Co too low in energy beside many of their compounds, so one that has been made can seem unstable, most of all where that element is among its competing phases.", "r²SCAN can give a metal moments that are too large, or that the real one lacks, and can choose the wrong order."], "caution": "The crystal's structure or ground state is in some doubt; see the notes after the results.", "values": {"unscreened_plasma_energy_of_free_electrons_eV": 6.46, "least_unscreened_plasma_energy_over_polarisations_eV": 5.73, "polarisation_of_plasmon_and_onset": "along b", "lowest_plasmon_eV": 12.55, "interband_onset_eV": null, "reflectance_percent": {"450 nm": 61, "550 nm": 60, "633 nm": 61, "650 nm": 61}, "permittivity_at_633_nm": {"ε1": -5.3, "ε2": 23}, "interband_ε2": {"0.5 eV": 33, "0.75 eV": 23, "1 eV": 23, "1.25 eV": 29, "1.5 eV": 26, "2 eV": 23, "3 eV": 15, "5 eV": 5.6}, "plasmonic_quality_−ε1/ε2_at_633_nm": 0.22, "colour_CIELAB": {"L*": 82, "a*": 1, "b*": 0, "C*": 1}, "sunlight_absorbed_by_an_opaque_piece_percent": 34, "daylight_through_a_10_nm_film_percent": 19, "width_of_hyperbolic_range_eV": 0.0, "absorption_of_a_small_sphere_in_water_um2_per_um3": {"400 to 700 nm": 14, "700 to 1350 nm": 4.8}, "mean_interband_ε2_from_800_to_2500_nm": 26}, "structure": {"origin_choice": 2, "cell": {"a": 2.602, "b": 3.275, "c": 5.281}, "sites": [["Fe", "2a", 0.25, 0.25, 0.1371], ["Ni", "2a", 0.25, 0.25, 0.6261]], "relaxed_in": "r²SCAN", "starting_structure": "a calculated one from the Alexandria database"}, "ground_state": {"method": "r²SCAN", "program": "dft", "energy_above_hull_meV_per_atom": 62, "magnetic_order": "ferromagnetic"}, "notes_on_the_results": {"notes": ["The free electrons' plasma energy is 6.46 eV (6.8 along a, 6.8 along b and 5.7 along c). The plasmon is given for light polarised along b, where the crystal conducts best. That polarisation's ε₁ first rises through zero at 6.83 eV, but with an ε₂ of 3.4 that is too damped to count as a plasmon. With such a loss a zero counts only if its width is under a fifth of its energy, and this one's width is 2.26 eV. The lowest zero that is sharp, or has little loss, is the plasmon at 12.55 eV.", "Up to 8 eV, the mean ε₂ of the transitions between bands has local peaks of 29 at 1.3 eV and 4.9 at 7.3 eV. For light polarised along b, the ε₂ of the transitions between bands is already over 1 at 0.3 eV, the lowest energy that is looked at, so no onset is given. A clear window, in which it stays under 1 just above the plasmon, is looked for only where the plasmon lies under 5 eV.", "At 633 nm, depending on the polarisation, it reflects 63% along a, 61% along b and 59% along c, a contrast of 5 points by the unrounded values.", "The absorption of a small sphere of it in water has no strong, clear peak between 0.5 and 5 eV, but rises to 94 μm² per μm³ by 5 eV. The sphere's plasmon needs ε₁ near −3.5 and a small ε₂.", "From 6.84 eV to 7.22 eV, ε₁ is negative for one polarisation and positive for another. But to count as hyperbolic it has to be larger in size than ε₂ in both, and no such range is 0.05 eV wide. Within that stretch it comes nearest at 7.00 eV, where ε is −0.62 + 3.1i along a, 0.22 + 4.1i along b and 0.38 + 4.1i along c.", "The remaining notes are on the crystal's structure and ground state.", "The crystal lies 62 meV per atom above another structure of this formula, a measured one (COD 9010017) in space group P4/mmm."]}, "run_times": {"this_property": ["r²SCAN single point with independent-particle optics (4 atoms, 4,536 k-points, 2,268-point k-mesh for the optics, 76 bands, k·p interpolation between the k-points, spin-polarised): 82 s on 16 vCPUs (AMD EPYC)."]}}